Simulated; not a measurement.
{"formula": "Nb4AlC2P", "space_group": "P-6m2", "property": "relaxed structure and formation energy", "method": {"name": "r²SCAN", "program": "dft", "known_error": "On alloys and other crystals with few anions or none in our tests, it missed measured formation enthalpies by 0.05 eV per atom and volumes by 1.5% on average. Its competing phases and elements may have used any of our builds. Put on one zero, their energies agreed within 0.13 meV per atom in nine of ten, but about one magnetic run in fifty ended in another state."}, "notes": ["A learned potential took the relaxation's first steps, and DFT finished it. No distortion of lower symmetry was looked for, except any that an order of spins or orbitals brings, so the crystal may be unstable against one.", "The hull is built from a list of measured and predicted phases of these elements, in the same method. Most of those were relaxed by a learned potential and then loosely by DFT, which in a few left the potential's cell as it was.", "In our tests the cohesive energies of 22 transition metals missed by 0.4 eV per atom on average, and a compound carries its elements' errors in proportion.", "The states at the Fermi level are averaged over about 0.1 eV.", "A label such as Nb1 counts that element's sites, in the structure's order.", "Our list of phases has no other structure of this formula, so none was compared."], "structure": {"cell": {"a": 3.211, "c": 12.695}, "sites": [["Nb", "2g", 0, 0, 0.3621], ["Nb", "2h", "1/3", "2/3", 0.1737], ["Al", "1a", 0, 0, 0], ["C", "2i", "2/3", "1/3", 0.2643], ["P", "1d", "1/3", "2/3", 0.5]], "relaxed_in": "r²SCAN", "before_relaxation": {"source": "a calculated one from the Open Quantum Materials Database", "space_group": "P-6m2", "cell": {"a": 3.22, "c": 12.764}, "sites": [["Nb", "2g", 0, 0, 0.3615], ["Nb", "2h", "1/3", "2/3", 0.173], ["Al", "1a", 0, 0, 0], ["C", "2i", "2/3", "1/3", 0.2637], ["P", "1d", "1/3", "2/3", 0.5]]}}, "values": {"formation_energy_eV_per_atom": -0.73, "energy_above_hull_meV_per_atom": 36, "cohesive_energy_eV_per_atom": 6.72, "band_gap_eV": 0.0, "states_at_fermi_level_per_eV_per_atom": 0.38, "unenhanced_sommerfeld_coefficient_mJ_per_K2_per_mol_of_atoms": 0.89, "density_g_per_cm3": 6.65, "volume_Å3_per_atom": 14.17, "magnetic_order": "none", "dimensions_of_bonding": 3, "is_polar": false, "nearest_neighbours_Å": {"Nb–C": 2.18, "Nb–P": 2.55, "Nb–Al": 2.88}, "neighbours": {"Nb1": "3 C at 2.23 Å, 3 P at 2.55 Å and 10 Nb (3 at 3.03, 6 at 3.21 and 1 at 3.50 Å) [NbC₃P₃ octahedron, angles 78 to 95°]", "Nb2": "3 C at 2.18 Å, 3 Al at 2.88 Å and 9 Nb (3 at 3.03 and 6 at 3.21 Å)", "Al": "6 Nb at 2.88 Å and 6 Al at 3.21 Å [anticuboctahedron]", "C": "6 Nb (3 at 2.18 and 3 at 2.23 Å)", "P": "6 Nb at 2.55 Å"}, "lowest_mixture_of_other_formulas": [{"formula": "Nb6C5", "space_group": "P3_112", "share_of_atoms": 0.472, "formation_energy_eV_per_atom": -0.702, "structure_is_by_analogy": true}, {"formula": "Nb3CP2", "space_group": "P6_3/mmc", "share_of_atoms": 0.213, "formation_energy_eV_per_atom": -0.986, "structure_is_from": "our own calculations"}, {"formula": "NbAl3", "space_group": "I4/mmm", "share_of_atoms": 0.167, "formation_energy_eV_per_atom": -0.481, "structure_is_from": "the Materials Project"}, {"formula": "Nb7P4", "space_group": "C2/m", "share_of_atoms": 0.148, "formation_energy_eV_per_atom": -0.972, "structure_is_from": "the Materials Project"}], "energy_above_that_mixture_meV_per_atom": 36}, "notes_on_the_results": {"notes": ["Through its 3 C and 3 P, Nb1 shares a face with 1 Nb, edges with 9 Nb, and corners with 9 Nb (Nb–C/P–Nb 137 to 178°). Through its 3 C, Nb2 shares edges with 3 Nb, and corners with 9 Nb (Nb–C–Nb 95 to 178°). That count leaves out Al.", "The formation energy is relative to bcc Nb, fcc Al, graphite and black P (measured enthalpies usually start from red P or else from white P, which lies higher).", "No lower state came from starting with parallel spins."]}, "run_times": {"relaxation_and_ground_state": ["The learned potential PET-MAD, first guess at the structure, which DFT may not use (8 atoms): 10 s on 4 vCPUs (Intel Xeon).", "r²SCAN single point, 5 runs (8 atoms): from 7 s (98 k-points, spin-polarised) to 19 s (363 k-points, spin-polarised, light settings) on 4 vCPUs (Intel Xeon), summing to 55 s.", "r²SCAN relaxation (8 atoms, 432 k-points, 5 steps): 11 s on 4 vCPUs (Intel Xeon).", "r²SCAN single point with band energies (8 atoms, 432 k-points, bands at 184 k-points): 33 s on 4 vCPUs (Intel Xeon).", "Together these used 7.3 vCPU-minutes."]}}